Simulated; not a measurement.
{"what": "The passage of one Cs atom through monolayer 1H-MoSe₂ with no defect.", "series": ["Metals through monolayer 1H-MoSe₂ with no defect (the metal changes)", "Cs through openings in monolayer 1H-MoSe₂ (the opening changes)", "Cs through sheets with no defect (the sheet changes)"], "method": "Plane-wave PAW DFT in our DFT code, with a smooth cutoff about 450 eV, Gaussian smearing of 0.01 eV, a dipole correction and a search for lower electronic states at each minimum and top. Structures, and every value that names no other method, are from r²SCAN+rVV10 on Γ alone, at its own lattice constant. The values of HSE06+rVV10, rev-vdW-DF2, RPBE are single points at those structures, and not their own minima or saddles. HSE06's rVV10 has our DFT code's own fitted damping. RPBE has no dispersion. Each value under energies includes the change that r²SCAN+rVV10 gave on a Γ-centred 3×3 k-mesh. The periodic cell is neutral, with one guest, and the sheet free-standing, with no substrate, metal film or field. Energies are static, with no zero-point or thermal terms, and with collinear spin and no spin–orbit coupling.", "search": "The learned potential PET-MAD-S 1.6 proposed the structures: it dropped the atom on up to ten spots of each face (or of one, where they're alike) and put it at 16 random places in the sheet, all within 2.5 Å of the cell's middle, and relaxed 6 ways through, of which 1 had its minima relaxed in DFT. The minima and tops given here were then relaxed in r²SCAN+rVV10, with every atom free and the cell fixed, the tops by a climbing elastic band. The atom was also dropped on any of the usual sites that those lacked in r²SCAN+rVV10 itself. The path is the lowest over all those hops, which may be joined through copies by symmetry. Hops that looked far lower than the highest weren't climbed. No path was tried on which the atom stays behind in place of one of the sheet's, so a lower route may exist.", "lab_check": "The barriers are unchecked, as we found no measured one for a metal's passage through a known opening. Against related measurements, mostly on supported sheets or bulk crystals, r²SCAN+rVV10 missed two of our marks. Taking a top under the free atom's energy plus 0.3 eV as passable, it gave 4 of 5 reported outcomes (3 of them inferred with DFT's help), but not the only one that was blocked, Au at bilayer silica. For K on graphene it gave a binding 46% (0.46 eV) stronger, and a height just over 7% lower, than those on graphite, against marks of 25% and 7%. It met our marks on 6 bond lengths in graphene's holes (1.2% off on average; 4 are EXAFS fits of N-doped carbon powders) and on adatoms' sites and magnetism (5 of 6 right, but not Co's site).", "known_errors": "The search can miss a lower path or minimum. A second one, with other random starts and twice the effort, moved 5 of 58 random cases' barriers by over 0.1 eV: one down by 0.4 eV (53%), and four up by 8 to 14%. Another learned potential led DFT to a barrier over 0.1 eV lower in 2 of 27 (by 4 to 5%), and to such a deeper minimum in 1 of 28 (by 7% of its binding). Cells about twice as large moved 10 barriers by 0.05 eV on average (1.5% of their mean, but 45% of the smallest), and their binding energies by up to 7%, though the cases that depend most on the k-mesh weren't among them. In 4 cases VASP, on the same structures, differed by up to 0.02 eV in the barrier (at most 8%) and up to 0.13 eV in the binding energy (29% of that one).", "definitions": "A minimum counts if the guest has pulled none of the sheet's atoms from its place, or else only where no other was found. A landing is the lowest such one that an atom dropped from that side relaxed into, which can lie within the sheet, or at which the proposed paths stopped at over 2.2 Å from the middle on that side, if the way from there has the same top. A barrier is the path's top over that landing, so it leaves out the energy to get away again afterwards. The binding energy is the free atom's and the empty sheet's, less that of the deepest minimum that counts, which needn't lie on the path. A height is over the sheet's middle plane, as that lies about the atom. The solid metal is bcc Cs.", "empty_sheet": {"cell": "Mo27Se54", "unstrained_lattice_constant_A": 3.304, "faces_are_alike": true, "widest_straight_channel_radius_to_the_nuclei_A": 1.91, "cell_moment_muB": {"r²SCAN+rVV10": 0.0, "HSE06+rVV10": 0.0, "rev-vdW-DF2": 0.0, "RPBE": 0.0}, "highest_filled_and_lowest_empty_level_from_the_upper_vacuum_eV": {"r²SCAN+rVV10": [-5.58, -4.01], "HSE06+rVV10": [-5.81, -3.87]}}, "free_atom_moment_muB": {"r²SCAN+rVV10": 1.0, "HSE06+rVV10": 1.0, "rev-vdW-DF2": 1.0, "RPBE": 1.0}, "energies": {"barrier_from_above_eV": {"r²SCAN+rVV10": 10.75, "HSE06+rVV10": 9.96, "rev-vdW-DF2": 10.2, "RPBE": 10.84}, "binding_energy_eV": {"r²SCAN+rVV10": 1.83, "HSE06+rVV10": 1.82, "rev-vdW-DF2": 1.47, "RPBE": 1.0}, "top_over_the_free_atom_eV": {"r²SCAN+rVV10": 8.92, "HSE06+rVV10": 8.14, "rev-vdW-DF2": 8.73, "RPBE": 9.83}, "deepest_minimum_over_the_solid_metal_eV": {"r²SCAN+rVV10": -1.05}, "top_over_the_solid_metal_eV": {"r²SCAN+rVV10": 9.7}}, "agreement": {"barrier_from_above": "The 4 functionals span 0.88 eV (8% of r²SCAN+rVV10's value), and agree on the sign.", "binding_energy": "The 4 functionals span 0.83 eV (45% of r²SCAN+rVV10's value), and agree on the sign.", "top_over_the_free_atom": "The 4 functionals span 1.69 eV (19% of r²SCAN+rVV10's value), and agree on the sign."}, "rates": {"about": "log₁₀ of the passages a second of an atom at the upper landing, by Arrhenius's law with an assumed, and not calculated, attempt frequency of 10¹³ per second. It leaves out getting away on the far side, and the atom's leaving by easier ways.", "at_100_C": {"r²SCAN+rVV10": -132.2, "HSE06+rVV10": -121.5, "rev-vdW-DF2": -124.8, "RPBE": -133.4, "spread_in_decades": 11.9}, "at_400_C": {"r²SCAN+rVV10": -67.5, "HSE06+rVV10": -61.6, "rev-vdW-DF2": -63.4, "RPBE": -68.2, "spread_in_decades": 6.6}}, "landing_from_above": {"height_A": 4.59, "nearest_neighbours_A": {"Se": [3.52, 3.52, 3.52]}, "guest_hirshfeld_moment_muB": 0.0, "guest_bader_charge_e": 0.9, "largest_move_of_a_sheet_atom_A": 0.03, "cell_moment_muB": {"r²SCAN+rVV10": 1.0, "HSE06+rVV10": 1.0, "rev-vdW-DF2": 1.0, "RPBE": 1.0}, "about_the_moments": "On the finer k-mesh r²SCAN+rVV10 gives the cell 0.56 μB, so these moments, and the splitting of any levels, come partly from the coarser one.", "highest_filled_and_lowest_empty_level_from_the_upper_vacuum_eV": {"r²SCAN+rVV10": [-2.93, -2.85], "HSE06+rVV10": [-3.02, -2.72]}}, "top_of_the_path": {"height_A": 0.0, "nearest_neighbours_A": {"Mo": [2.51, 2.98, 2.99, 3.5, 3.58], "Se": [2.87, 2.87, 3.19, 3.19, 3.22, 3.22, 3.7]}, "guest_hirshfeld_moment_muB": 0.08, "guest_bader_charge_e": 0.54, "sheet_bonds_opened": ["Mo–Se from 2.53 to 4.97 Å", "Mo–Se from 2.53 to 4.97 Å"], "sheet_bonds_made": ["Mo–Se from 4.16 to 2.58 Å", "Mo–Se from 4.16 to 2.58 Å"], "largest_move_of_a_sheet_atom_A": 1.76, "cell_moment_muB": {"r²SCAN+rVV10": 1.0, "HSE06+rVV10": 1.0, "rev-vdW-DF2": 1.0, "RPBE": 1.0}, "highest_filled_and_lowest_empty_level_from_the_upper_vacuum_eV": {"r²SCAN+rVV10": [-4.98, -4.56], "HSE06+rVV10": [-5.34, -4.45]}, "energy_of_bending_the_sheet_alone_eV": 7.97}, "path": {"about": "From above to below, in r²SCAN+rVV10, without the finer mesh. Energies count from the landing from above, and the images' include the smearing's entropy.", "steps": [{"minimum_eV": 0.0, "height_A": 4.59, "nearest_neighbours_A": {"Se": [3.52, 3.52, 3.52]}}, {"hop": "climbed", "top_eV": 10.79, "images_height_A": [4.59, 4.69, 3.43, 0.0, -3.22, -4.26, -3.49, -4.74, -4.59], "images_eV": [0.0, 3.69, 5.36, 10.79, 5.94, 5.26, 5.16, 3.78, 0.0], "images_cell_moment_muB": [1.0, 1.0, 1.0, 1.0, 1.0, 1.0, 1.0, 1.0, 1.0]}, {"minimum_eV": 0.0, "height_A": -4.59, "nearest_neighbours_A": {"Se": [3.52, 3.52, 3.52]}}]}, "structures": {"about": "Cartesian positions in Å, from r²SCAN+rVV10, of the guest and of 24 of the sheet's atoms about its way.", "cell": [[14.866, 8.583, 0.0], [-14.866, 8.583, 0.0], [0.0, 0.0, 17.0]], "empty": ["Mo 3.30 1.91 0.00", "Mo 0.00 1.91 0.00", "Se 1.65 0.95 1.66", "Se 1.65 0.95 -1.66", "Se 0.00 3.81 1.66", "Se 0.00 3.81 -1.66", "Mo -3.30 -3.81 0.00", "Se -1.65 -4.77 1.66", "Se -1.65 -4.77 -1.66", "Mo 0.00 -3.81 0.00", "Se 1.65 -4.77 1.66", "Se 1.65 -4.77 -1.66", "Mo -1.65 -0.95 0.00", "Se 0.00 -1.91 1.66", "Se 0.00 -1.91 -1.66", "Mo 1.65 -0.95 0.00", "Se 3.30 -1.91 1.66", "Se 3.30 -1.91 -1.66", "Mo -4.96 -0.95 0.00", "Se -3.30 -1.91 1.66", "Se -3.30 -1.91 -1.66", "Mo -3.30 1.91 0.00", "Se -1.65 0.95 1.66", "Se -1.65 0.95 -1.66"], "landing_from_above": ["Cs 0.00 -0.01 4.59", "Mo 3.32 1.92 0.00", "Mo 0.00 1.92 0.00", "Se 1.67 0.97 1.64", "Se 1.66 0.96 -1.65", "Se 0.00 3.82 1.66", "Se 0.00 3.82 -1.65", "Mo -3.30 -3.82 0.00", "Se -1.65 -4.78 1.66", "Se -1.65 -4.78 -1.66", "Mo 0.00 -3.84 0.00", "Se 1.65 -4.78 1.66", "Se 1.65 -4.78 -1.66", "Mo -1.66 -0.96 0.00", "Se 0.00 -1.93 1.64", "Se 0.00 -1.91 -1.65", "Mo 1.66 -0.96 0.00", "Se 3.31 -1.91 1.66", "Se 3.31 -1.91 -1.65", "Mo -4.96 -0.95 0.00", "Se -3.31 -1.91 1.66", "Se -3.31 -1.91 -1.65", "Mo -3.32 1.92 0.00", "Se -1.67 0.97 1.64", "Se -1.66 0.96 -1.65"], "top_of_the_path": ["Cs -0.98 -1.29 0.00", "Mo 3.26 1.83 0.00", "Mo -0.01 2.07 0.00", "Se 1.58 0.84 1.61", "Se 1.58 0.84 -1.61", "Se -0.02 3.93 1.68", "Se -0.02 3.93 -1.68", "Mo -3.44 -3.89 0.00", "Se -1.59 -4.67 1.61", "Se -1.59 -4.67 -1.61", "Mo 0.31 -3.99 0.00", "Se 1.89 -4.96 1.67", "Se 1.89 -4.96 -1.67", "Mo -3.18 -0.07 0.00", "Se 0.75 -2.35 2.03", "Se 0.75 -2.35 -2.03", "Mo 2.00 -1.16 0.00", "Se 3.60 -2.03 1.69", "Se 3.60 -2.03 -1.69", "Mo -5.42 -1.17 0.00", "Se -3.64 -1.98 1.67", "Se -3.64 -1.98 -1.67", "Mo -3.35 2.42 0.00", "Se -1.77 1.30 1.68", "Se -1.77 1.30 -1.68"]}, "run_times": ["relaxation with r²SCAN+rVV10 in our DFT code (3 atoms): 7 s on 8 vCPUs (AMD EPYC).", "starting structures, relaxed by the learned potential PET-MAD-S 1.6 (81 atoms): 41 s on 4 vCPUs (AMD EPYC).", "r²SCAN+rVV10 relaxations in our DFT code, with searches for lower electronic states, 6 runs (81 to 82 atoms): 140 to 1,393 s each on 16 vCPUs (AMD EPYC, AMD EPYC 9755, Intel Xeon).", "a search for resting places and paths, by the learned potential PET-MAD-S 1.6 (82 atoms): 868 s on 8 vCPUs (AMD EPYC).", "r²SCAN+rVV10 climbing elastic band in our DFT code, with a search for lower electronic states at its top (82 atoms): 4,343 s on 16 vCPUs (AMD EPYC).", "single points in our DFT code, with searches for lower electronic states, by r²SCAN+rVV10, rev-vdW-DF2, RPBE, 4 runs (1 to 82 atoms): 65 to 2,348 s each on 16 vCPUs (AMD EPYC, Intel Xeon).", "HSE06+rVV10 single point in our DFT code, started from r²SCAN+rVV10's, with searches for lower electronic states, 3 runs (81 to 82 atoms): 45 to 89 s each on one H100.", "single points in our DFT code, with searches for lower electronic states, by r²SCAN+rVV10 (81 atoms): 342 s on 16 vCPUs (AMD EPYC).", "HSE06+rVV10 single point in our DFT code, started from r²SCAN+rVV10's, with searches for lower electronic states (1 atoms): 26 s on one H200.", "r²SCAN+rVV10 relaxation of the solid metal in our DFT code (1 atoms): 25 s on 8 vCPUs (Intel Xeon)."]}